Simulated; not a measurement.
{"formula": "PrOs2Si2", "space_group": "I4/mmm", "property": "electric field gradients and quadrupole couplings", "method": {"name": "r²SCAN", "program": "our DFT code", "known_error": "These runs use's own PAW data, which differ from the ground state's."}, "notes": ["The gradients are for atoms at rest. Vzz is the tensor's principal value of largest size. A coupling is the size of eQVzz/h, for the isotope's tabulated quadrupole moment Q (Stone, IAEA, INDC(NDS)-0833, 2021).", "Spin–orbit coupling is left out, which can move the gradients at and beside Os. In our tests it moved some heavy elements' by next to nothing, and Bi's in Bi₂Se₃ by over half.", "We haven't compared a gradient at Os with measurement, so the known error doesn't cover it.", "In our tests on five metals of lanthanides with 4f in the core, each relaxed in both codes, our DFT code's and VASP's gradients at atoms other than the lanthanide and Pt differed by up to a quarter, and small ones and their asymmetries by more.", "Any hyperfine field from the 4f moments of Pr is left out.", "The remaining notes are on the crystal's structure and ground state.", "Pr is calculated as trivalent, with its 4f electrons held in the core, so their moment and levels are left out. Its PAW file is pslibrary's, regenerated with an added f projector that was set by agreement with VASP.", "The ground state's values with spin–orbit coupling are our DFT code's without it, plus the changes that VASP finds in r²SCAN, since our DFT code can't add it with our PAW files that hold 4f electrons in the core."], "caution": "Some of these results are doubtful; see the notes after them.", "values": {"sites": {"Pr": {"Vzz_1e21_V_per_m2": null}, "Os": {"Vzz_1e21_V_per_m2": 18.9, "asymmetry": 0.0, "Vzz_axis": "along c", "isotope": "189Os", "quadrupole_coupling_size_MHz": 393, "highest_NQR_line_MHz": 197}, "Si": {"Vzz_1e21_V_per_m2": 2.92, "asymmetry": 0.0}}}, "structure": {"cell": {"a": 4.208, "c": 9.938}, "sites": [["Pr", "2a", 0, 0, 0], ["Os", "4d", 0, 0.5, 0.25], ["Si", "4e", 0, 0, 0.3645]], "relaxed_in": "r²SCAN", "starting_structure": "a measured one from the Crystallography Open Database"}, "ground_state": {"method": "r²SCAN", "program": "our DFT code", "energy_above_hull_meV_per_atom": 0, "magnetic_order_without_4f_moments": "none"}, "notes_on_the_results": {"notes": ["In 10²¹ V/m², Vzz comes out as −18.6 (asymmetry 0.00) at Pr. That isn't given as a value, since the 4f electrons are frozen as a round shell, which leaves out their own gradient.", "By Löwdin's projections in our DFT code, Os's d orbitals hold 7.26 electrons, and dxy + dx²−y² − (dxz + dyz)/2 − dz² is −0.18, with z along the axis of Vzz. These counts move charge from anions to cations, so they compare only between sites with like neighbours, and to about 0.03 electron. A positive imbalance makes Vzz more positive, but uneven p orbitals, which aren't counted, often outweigh it.", "At Si, a coarser mesh of k-points may change the gradient by up to a quarter, or by 0.04 × 10²¹ V/m² where it is small."]}, "run_times": {"this_property": ["Our DFT code, r²SCAN single point with electric field gradients (5 atoms, 4,500 k-points): 73 s on 4 vCPUs (Intel Xeon).", "Our DFT code, r²SCAN single point with electric field gradients on a coarser k-mesh as a check (5 atoms, 2,025 k-points): 23 s on 4 vCPUs (Intel Xeon).", "Our DFT code, r²SCAN single point (5 atoms, 972 k-points): 9 s on 4 vCPUs (AMD EPYC).", "Together these used 7.0 vCPU-minutes."]}}